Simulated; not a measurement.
{"formula": "C13H12ClNO", "space_group": "P-1", "property": "effective masses", "method": {"name": "r²SCAN+rVV10 without spin–orbit coupling or phonons, as the bare bands' conductivity masses, averaged over each edge's carriers at 300 K", "program": "The DFT code and BoltzTraP2 26.3.1"}, "notes": ["A carrier's mass is the harmonic mean over directions.", "The distance to the next band is the least at one k-point, among the states within 0.1 eV of the edge.", "Coordinates of k are in the reciprocal axes of the conventional cell.", "The remaining notes are on the crystal's structure and ground state.", "In a crystal of molecules, the gap in r²SCAN+rVV10 was typically 35 to 45% narrower than by G₀W₀ in our tests."], "caution": "Some of these results are doubtful; see the notes after them.", "structure": {"cell": {"a": 5.487, "b": 7.69, "c": 12.9, "alpha": 84.05, "beta": 89.05, "gamma": 87.74}, "sites": [["C", "2i", 0.0263, 0.2243, 0.3973], ["C", "2i", 0.0971, 0.7917, 0.8093], ["C", "2i", 0.1175, 0.125, 0.2307], ["C", "2i", 0.1803, 0.1334, 0.3335], ["C", "2i", 0.1893, 0.6948, 0.6402], ["C", "2i", 0.2057, 0.6209, 0.1482], ["C", "2i", 0.2285, 0.6316, 0.2543], ["C", "2i", 0.2505, 0.7017, 0.7439], ["C", "2i", 0.3422, 0.6841, 0.9619], ["C", "2i", 0.3678, 0.7014, 0.0759], ["C", "2i", 0.4148, 0.197, 0.7809], ["C", "2i", 0.4201, 0.7221, 0.2894], ["C", "2i", 0.4427, 0.2048, 0.8878], ["H", "2i", -0.0004, 0.807, 0.9598], ["H", "2i", 0.0584, 0.5482, 0.1205], ["H", "2i", 0.0996, 0.5687, 0.3089], ["H", "2i", 0.2352, 0.0523, 0.1807], ["H", "2i", 0.2323, 0.0127, 0.9342], ["H", "2i", 0.3076, 0.6235, 0.59], ["H", "2i", 0.2637, 0.1272, 0.754], ["H", "2i", 0.2975, 0.5492, 0.951], ["H", "2i", 0.3476, 0.0698, 0.3639], ["H", "2i", 0.4176, 0.635, 0.7721], ["H", "2i", 0.4407, 0.7302, 0.3721], ["H", "2i", 0.5149, 0.7099, 0.9211], ["O", "2i", 0.2866, 0.1251, 0.9588], ["N", "2i", 0.154, 0.8069, 0.9143], ["Cl", "2i", 0.1083, 0.2393, 0.5257]], "relaxed_in": "r²SCAN+rVV10", "starting_structure": "a measured one from the Crystallography Open Database"}, "values": {"electron_mass_mₑ": 2.9, "electron_masses_by_direction_mₑ": {"at 22° from [110]": 1.6, "at 3° from [1−10]": 2.9, "at 2° from the normal to the ab plane": 23}, "electron_density_of_states_mass_mₑ": 4.2, "effective_density_of_conduction_states_at_300_K_per_cm3": 2.2e+20, "conduction_bottom_at": "zone-boundary point k = (0.5, 0, 0.5)", "distance_to_the_next_conduction_band_eV": 0.02, "hole_mass_mₑ": 4.7, "hole_masses_by_direction_mₑ": {"at 14° from c": 3.1, "at 12° from the normal to the ac plane": 3.5, "at 9° from the normal to the bc plane": 25}, "hole_density_of_states_mass_mₑ": 6.7, "effective_density_of_valence_states_at_300_K_per_cm3": 4.4e+20, "valence_top_at": "Γ", "distance_to_the_next_valence_band_eV": 0.01}, "ground_state": {"method": "r²SCAN+rVV10", "program": "dft", "energy_above_hull_meV_per_atom": 221, "magnetic_order": "none"}, "notes_on_the_results": {"notes": ["The remaining notes are on the crystal's structure and ground state.", "Its volume ends 6% smaller than in the measured structure from which it began. The calculation leaves out thermal and zero-point expansion."], "on_the_method": {"known_error": "We have no test on crystals of molecules or on bands as narrow as its holes', whose masses depend strongly on the functional, and whose real carriers often hop as small polarons."}}, "run_times": {"this_property": ["r²SCAN+rVV10 single point with band energies, 6 runs (56 atoms, 18 k-points): from 10 s (bands at 1 k-point) to 1.9 min (bands at 266 k-points) on 16 vCPUs (Intel Xeon), summing to 5.3 min.", "BoltzTraP2, band interpolation and Boltzmann transport (56 atoms, 7 bands, 591 irreducible k-points): 5 s on 4 vCPUs (AMD EPYC).", "Together these used 85 vCPU-minutes."]}}